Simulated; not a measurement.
{"formula": "KBOF2", "space_group": "P2_1/c", "property": "point defect", "of": {"defect": "S on F's site", "site": ["F", "4e", 0.0896, 0.7152, 0.3665]}, "method": {"name": "HSE06 supercell at one k-point, with the atoms held where r²SCAN left them after a search in PBEsol, and corrected for its size", "program": "VASP 6.6.1, with our DFT code for the band gap and the permittivities, and pydefect 0.10.1 for the correction"}, "notes": ["Only the nearest neighbours are listed, so longer bonds may be left out.", "The remaining notes are on the crystal's structure and ground state.", "The gap in r²SCAN is typically 20 to 30% too narrow, by our tests."], "caution": "Some of these results are doubtful; see the notes after them.", "values": {"host_band_gap_eV": 8.11, "stable_charges": [3, 2, 1, 0, -1], "transition_levels": [{"charges": "+3/+2", "above_valence_band_eV": 0.18, "below_conduction_band_eV": 7.93}, {"charges": "+2/+1", "above_valence_band_eV": 1.32, "below_conduction_band_eV": 6.79}, {"charges": "+1/0", "above_valence_band_eV": 2.55, "below_conduction_band_eV": 5.56}, {"charges": "0/-1", "above_valence_band_eV": 3.83, "below_conduction_band_eV": 4.28}]}, "structure": {"cell": {"a": 9.732, "b": 6.919, "c": 15.077, "beta": 128.7}, "sites": [["K", "4e", 0.1039, 0.0928, 0.431], ["K", "4e", 0.2852, 0.5664, 0.5823], ["K", "4e", 0.347, 0.7163, 0.8527], ["B", "4e", 0.0844, 0.1476, 0.1762], ["B", "4e", 0.2859, 0.1079, 0.6913], ["B", "4e", 0.346, 0.2332, 0.8654], ["O", "4e", 0.1414, 0.2386, 0.6256], ["O", "4e", 0.1999, 0.1392, 0.2967], ["O", "4e", 0.3576, 0.0828, 0.8062], ["F", "4e", 0.051, 0.549, 0.6313], ["F", "4e", 0.0896, 0.7152, 0.3665], ["F", "4e", 0.2292, 0.5818, 0.1357], ["F", "4e", 0.3431, 0.1514, 0.9531], ["F", "4e", 0.421, 0.1662, 0.6827], ["F", "4e", 0.4902, 0.6547, 0.0692]], "relaxed_in": "r²SCAN", "starting_structure": "a measured one from the Crystallography Open Database"}, "ground_state": {"method": "r²SCAN", "program": "our DFT code", "energy_above_hull_meV_per_atom": 0, "magnetic_order": "none"}, "notes_on_the_results": {"notes": ["Charges from +3 to −1 were calculated, in a supercell of 120 atoms whose images lie 11.9 Å apart. There, at one mean-value k-point, away from Γ, VASP relaxed 17 defect structures with PBEsol, and then, with r²SCAN, the best at each charge that the defect held. A relaxation stops, often at its first step in the second functional, once it is predicted to gain under 4 meV more in the first or 8 meV in the second, and that gain is counted. One that runs out of steps may have up to 50 meV left. The size correction (after Kumagai and Oba) uses a static permittivity of 4.8 to 5.6 by axis. Of three sites it is on the one that is lowest at a charge of −1, by 0.02 and 0.16 eV in PBEsol. Its other charges were started only there, and on another site its levels may differ. Of the six sites that F has, only three were calculated.", "VASP then ran HSE06 on five of the defect's structures and on the perfect cell, with the atoms held. Those are the states that were stable in r²SCAN or might become so, and the hybrid hasn't tested any other charge. The valence-band top is the perfect cell's highest level, moved by r²SCAN's step from its k-point to the true top, and the gap of 8.1 eV is HSE06's by our DFT code.", "As the Fermi level rises through the gap, the defect's charge goes from +3 to +2, then +1, then 0, then −1. (+3/+2) lies 0.18 eV above the valence-band top and 7.93 eV below the conduction-band bottom. (+2/+1) lies 1.32 eV above the valence-band top and 6.79 eV below the conduction-band bottom. (+1/0) lies 2.55 eV above the valence-band top and 5.56 eV below the conduction-band bottom. (0/−1) lies 3.83 eV above the valence-band top and 4.28 eV below the conduction-band bottom.", "Counting from the valence-band top, the study from r²SCAN's energies, in the same gap, has (+3/+2) at 0.14 eV; (+2/+1) at 1.32 eV; (+1/0) at 2.41 eV; (0/−1) at 3.85 eV.", "At a charge of −1, it has 1 B at 1.86 Å, where F had 1 B at 1.46 Å, and lies 0.3 Å off the site. At a charge of 0, with one unpaired electron and 74% of the atoms' spin on one S, it has 1 B at 1.91 Å, where F had 1 B at 1.46 Å, and lies 0.4 Å off the site. At a charge of +1, it has 1 O at 1.77 Å and 1 B at 1.92 Å, where F had 1 B at 1.46 Å, and lies 0.9 Å off the site. At a charge of +2, with one unpaired electron and 77% of the atoms' spin on one S, it has 1 O at 1.68 Å, where F had 1 B at 1.46 Å (of which 1 B is now 3.00 Å away), and lies 1.9 Å off the site, and one O atom has moved 0.7 Å towards the defect's site. At a charge of +3, it has 2 O at 1.66 Å, where F had 1 B at 1.46 Å (of which 1 B is now 2.53 Å away), and lies 1.5 Å off the site, and one O atom has moved 1.4 Å towards the defect's site.", "That near the valence-band top, and at so high a charge, (+3/+2) may not lie in the gap at all, given the error of the correction for the cell's size.", "In the study in r²SCAN, the last hole at a charge of +3 and +2 is bound hardly more deeply, if at all, than one that traps itself in the perfect crystal, which gains 1.57 eV with its self-interaction avoided. So it may belong or pass to the host, and those charges may not be stable. HSE06 often makes so wide a gap too narrow, by a few tenths of an eV or, in the widest, by over 2 eV, so levels may lie further from one edge or both than is given, and one just inside the true gap may be missed."], "on_the_method": {"known_error": "Only two deep acceptors' levels were checked, which were 0.06 and 0.13 eV deeper than measured."}}, "run_times": {"this_property": ["Our DFT code, r²SCAN single point (60 atoms, 12 k-points): 32 s on 4 vCPUs (Intel Xeon Platinum 8375C).", "Our DFT code, HSE06 single point (60 atoms, 8 k-points): 3.5 min on 32 vCPUs (Intel Xeon).", "Our DFT code, r²SCAN single point with band energies (60 atoms, 45 k-points, bands at 4 k-points): 18 s on 16 vCPUs (Intel Xeon).", "Our DFT code, r²SCAN DFPT Γ-point phonons, permittivity and Born charges with their ground state (60 atoms, 12 k-points, further k-points of its own for the field's response): 9 s on one H100 GPU.", "pydefect, finite-size charge corrections, 22 runs: 2 to 3 s each on 4 vCPUs, summing to 49 s.", "Its runs, timed or not, include those on the perfect crystal, and the semilocal search for the defect's structures."]}}